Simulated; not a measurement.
{"formula": "CoRh2Ga3", "space_group": "P4/mmm", "property": "optical response and colour of a metal", "method": {"name": "r²SCAN", "program": "dft", "known_error": "In our tests on 21 metals, its reflectance near 633 nm missed the measured one by 4 percentage points in the median, but by 19 to 28 in copper, TiN and AuAl₂, and in an earlier test by 38 in VN."}, "notes": ["The spectrum is that of independent particles, without local fields or spin–orbit coupling. The free electrons' damping isn't calculated, but taken as 0.1 eV. The transitions between bands are smeared by 0.1 eV, and their lifetimes, which would smooth peaks and dips, are left out.", "A reflectance is a flat surface's at normal incidence, and the colour is that of its mirror reflection in daylight. They and ε are means over polarisations. The film is free-standing and has that mean ε, and the sunlight is AM1.5G. The sphere is far smaller than the wavelength, and a value for a range is a mean over photon energy.", "These are the figures of the magnetic order that is given, and can change much with that order. The plasma energy and colour can be far off if the moments are false. Its magnetic order, with its orbitals, has less symmetry than the structure, and so adds to any difference between polarisations. Domains, or warmth, would average that part out.", "The lowest plasmon is taken as the first energy at which ε₁ rises through zero with an ε₂ under 2, or under 5 if that zero is sharp. The strongest peak of energy loss can lie far higher. Over 8 eV ε₁ often grazes zero, so the plasmon can be many eV wide, and another zero could have counted. Its energy hasn't been tested against measurement.", "The remaining notes are on the crystal's structure and ground state.", "r²SCAN puts the magnetic metals Cr, Fe and Co too low in energy beside many of their compounds, so one that has been made can seem unstable, most of all where that element is among its competing phases.", "r²SCAN can give a metal moments that are too large, or that the real one lacks, and can choose the wrong order."], "caution": "The crystal's structure or ground state is in some doubt; see the notes after the results.", "values": {"unscreened_plasma_energy_of_free_electrons_eV": 4.08, "polarisation_of_plasmon_and_onset": "across c", "lowest_plasmon_eV": 19.74, "interband_onset_eV": null, "reflectance_percent": {"450 nm": 48, "550 nm": 47, "633 nm": 47, "650 nm": 47}, "permittivity_at_633_nm": {"ε1": 3.4, "ε2": 16}, "interband_ε2": {"0.5 eV": 35, "0.75 eV": 31, "1 eV": 27, "1.25 eV": 23, "1.5 eV": 20, "2 eV": 16, "3 eV": 12, "5 eV": 6.1}, "colour_CIELAB": {"L*": 74, "a*": 0, "b*": -1, "C*": 1}, "sunlight_absorbed_by_an_opaque_piece_percent": 47, "daylight_through_a_10_nm_film_percent": 27, "width_of_hyperbolic_range_eV": null, "absorption_of_a_small_sphere_in_water_um2_per_um3": {"400 to 700 nm": 16, "700 to 1350 nm": 6.5}, "mean_interband_ε2_from_800_to_2500_nm": 27}, "structure": {"cell": {"a": 2.955, "c": 8.912}, "sites": [["Co", "1a", 0, 0, 0], ["Rh", "2g", 0, 0, 0.3291], ["Ga", "1d", 0.5, 0.5, 0.5], ["Ga", "2h", 0.5, 0.5, 0.155]], "relaxed_in": "r²SCAN", "starting_structure": "a calculated one from the Alexandria database"}, "ground_state": {"method": "r²SCAN", "program": "dft", "energy_above_hull_meV_per_atom": 2, "magnetic_order": "antiferromagnetic", "kind_of_order_is_decided_in_this_method": false}, "notes_on_the_results": {"notes": ["The free electrons' plasma energy is 4.08 eV (4.1 across c and 4.0 along c). The plasmon is given for light polarised across c, where the crystal conducts best. That polarisation's ε₁ first rises through zero at 1.32 eV, but with an ε₂ of 22 that is too damped to count as a plasmon. The lowest zero that is sharp, or has little loss, is the plasmon at 19.74 eV.", "Up to 8 eV, the mean ε₂ of the transitions between bands has a local peak of 12 at 7.0 eV. For light polarised across c, the ε₂ of the transitions between bands is already over 1 at 0.3 eV, the lowest energy that is looked at, so no onset is given. A clear window, in which it stays under 1 just above the plasmon, is looked for only where the plasmon lies under 5 eV.", "Between 0.5 and 5 eV, a small sphere of it in water absorbs with its most prominent peak at 4.36 eV, where its cross-section for each volume is 44 μm² per μm³ and ε is 1.3 + 6.9i for the polarisation that absorbs most. The sphere's plasmon needs ε₁ near −3.5 and a small ε₂.", "From 2.63 eV to 3.19 eV, ε₁ is negative for one polarisation and positive for another, and that is the widest of several such stretches. But to count as hyperbolic it has to be larger in size than ε₂ in both, and no such range is 0.05 eV wide. Within that stretch it comes nearest at 2.80 eV, where ε is 1.3 + 14i across c and −2.0 + 15i along c.", "The order of its spins splits polarisations that the structure makes alike, so its contrast between polarisations and any hyperbolic range may owe something to that order, and aren't given as values.", "The remaining notes are on the crystal's structure and ground state.", "The magnetic order is undecided, since the lowest states are too close to rank with confidence.", "In its magnetic order, a distortion strains the crystal by up to 0.3%, which is averaged out in the structure that is given."]}, "run_times": {"this_property": ["r²SCAN single point with independent-particle optics (12 atoms, 576 k-points, 172 bands, k·p interpolation between the k-points, spin-polarised): 2.2 min on 16 vCPUs (AMD EPYC)."]}}